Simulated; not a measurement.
{"step": "CH3C* → CH3* + C*", "face": "TaSi₂(10-12)", "about": "Part of a network of reactions for the thermal atomic layer deposition of TaSi2 on itself. The slab was cut from the crystal at rev-vdW-DF2's lattice (a = 4.800, c = 6.586 Å), and is 7.6 Å thick, with its lowest 52% of atoms held and Si outermost. In rev-vdW-DF2 it had the lowest surface energy of 24 endings of 6 low-index faces that aren't polar, each in its smallest cell, at chemical potentials midway between those of the film's equilibria with its two neighbouring solids. In rev-vdW-DF2's tests of this slab with Cl, CO and an adatom, a finer k-mesh than the energies' moved an energy of adsorption by up to 0.009 eV (0.6%), a wider cell (where the site was the same) by 0.01 eV (0.7%), and more held layers by 0.06 eV (3.8%), where the percentages are of those energies' mean size.", "method": "Plane-wave PAW DFT in our DFT code. rev-vdW-DF2 made the structures and vibrations, from starts that learned potentials proposed, and r²SCAN+rVV10, optB88-vdW and RPBE are single points on those structures. optB88-vdW is close kin to rev-vdW-DF2, so their agreement shows little, and RPBE has no dispersion, so it binds large fragments too weakly. A star marks what is adsorbed. Each fragment is alone in its cell on a clean face, where a film that grows is crowded and rough. Energies are electronic, with no zero-point energy unless they say so. The slab is Ta27Si60, with its lowest 45 atoms held, in a cell of 1.53 nm² by 22.5 Å, with a dipole correction. Its k-mesh is 2×2 shifted for structures and 3×3 shifted for energies, which are extrapolated from a Gaussian smearing of 0.2 eV. Each energy had a search for lower electronic states. rev-vdW-DF2's also tested for a magnet, and the other methods have spin only where it found one. Wavenumbers are with the slab held still, so by the reduced mass the stretch of a bond to one of its atoms is too low, by up to about half where that atom is much the lighter. Reactants and products are each at their lowest found, and apart, from runs that aren't among those timed here. Atoms count as bonded within 1.22 times the sum of their covalent radii plus 0.1 Å, and hollows of different stacking aren't told apart.", "search": "The learned potential PET-MAD began 18 scans and 40 guesses with the bonds half made, and refined the lowest, which it also tried at 24 other places. Another learned potential climbed from 32 copies of the lowest tops. DFT tried 3 of the lowest paths, and a lower one may exist. Moves between sites and conformers are taken to be faster than the step. One calculator jumped between all these structures, which is the likely cause of any warning on its trajectory's energy.", "known_errors": ["Against 15 barriers of small molecules on Ru, Rh, Ir and NiAl, derived from measurements (three are those of functionals that match molecular beams, one of them RPBE), the mean absolute error was 0.41 eV (46% of the mean size) in rev-vdW-DF2, 0.50 (55%) in r²SCAN+rVV10, 0.35 (39%) in optB88-vdW and 0.16 (18%) in RPBE. On average rev-vdW-DF2 put the 7 from the gas 0.56 eV (77%) too low, the 5 splittings on the surface 0.29 eV (31%) too low and the 3 recombinations 0.28 eV (22%) too high. In rev-vdW-DF2, 29 differences between them of over 0.2 eV (0.87 on average) were 58% off, and 86% had the right sign. So rev-vdW-DF2 missed our pass mark (0.2 eV and 25%, with differences under 50% off and 85% right in sign). RPBE met it. Trends between faces are barely tested. No measured case had a halogen, a precursor or a large ligand, or was on Mo or a silicide.", "A random 162 steps were searched again on PET-MAD alone, about three times as hard and from another seed. In rev-vdW-DF2 its top was over 0.1 eV lower (about 14% of a typical barrier) in 24, and that much higher in 11. Only 10 of the lower ones were converged saddles that lead to the products, and those were at most 0.5 eV lower.", "As a test of the program alone, VASP made r²SCAN+rVV10 single points on the same structures for 1099 steps of smaller fragments without spin. Its barriers differed from our DFT code's by a mean 0.004 eV (0.6% of their mean size), and by at most 0.03."], "outcome": "The top is a saddle that was converged on DFT's forces, with a negative curvature along its mode. DFT relaxations from its two sides gave the structures before and after it. Those could stop at 0.05 eV/Å, so either may be a shelf and no true minimum.", "top_above_the_reactants_eV": {"rev-vdW-DF2": 2.03, "r²SCAN+rVV10": 2.15, "optB88-vdW": 2.01, "RPBE": 2.06, "range": "0.14 eV, 7% of their mean size (0.14 eV without RPBE)"}, "reaction_energy_eV": {"rev-vdW-DF2": 0.57, "r²SCAN+rVV10": 0.52, "optB88-vdW": 0.56, "RPBE": 0.69, "range": "0.17 eV, 29% of their mean size (0.05 eV without RPBE)", "signs": "agree"}, "rates": {"about": "By transition-state theory, at kT/h over the highest in free energy of the top and the two sides, with no tunnelling, diffusion or count of equivalent paths. Where two fragments meet, a constant is per site, and is to be multiplied by both coverages. The adsorbate's atoms vibrate harmonically on a rigid slab, with imaginary modes and those under 50 cm⁻¹ raised to that, which understates the entropy of what is loosely bound.", "°C": [200, 300, 400], "forward": {"rev-vdW-DF2_zero_point_change_to_the_top_eV": -0.11, "rev-vdW-DF2_prefactor_over_the_top_at_300_°C_per_s": "1.4e+13", "log10_rate_constant_per_s": {"rev-vdW-DF2": [-7.4, -3.7, -1.1], "r²SCAN+rVV10": [-8.7, -4.8, -2.0], "optB88-vdW": [-7.2, -3.6, -1.0], "RPBE": [-7.8, -4.0, -1.4], "range": [1.5, 1.2, 1.0], "range_without_RPBE": [1.5, 1.2, 1.0]}}, "backward": {"rev-vdW-DF2_zero_point_change_to_the_top_eV": -0.03, "rev-vdW-DF2_prefactor_over_the_top_at_300_°C_per_s": "1.5e+13", "log10_rate_constant_per_s": {"rev-vdW-DF2": [-2.1, 0.6, 2.5], "r²SCAN+rVV10": [-3.9, -0.9, 1.2], "optB88-vdW": [-2.1, 0.6, 2.6], "RPBE": [-1.2, 1.3, 3.2], "range": [2.7, 2.2, 2.0], "range_without_RPBE": [1.8, 1.5, 1.4]}}}, "in_rev-vdW-DF2": {"apart": {"CH3C*": "C to 2 Si and 1 Ta", "CH3*": "C to 1 Si and 1 Ta; H to 1 Ta", "C*": "C to 1 Si and 2 Ta"}, "along_the_path": {"before": {"eV_against_the_top_on_the_structures_mesh": -1.94, "parting_C1–C2_Å": 1.52, "bonded": "C to 1 Si and 2 Ta"}, "top": {"eV_against_the_top_on_the_structures_mesh": 0.0, "parting_C1–C2_Å": 2.08, "bonded": "C to 1 Si and 2 Ta; C to 1 Si"}, "after": {"eV_against_the_top_on_the_structures_mesh": -1.49, "parting_C1–C2_Å": 3.11, "bonded": "C to 1 Si and 2 Ta; C to 1 Si"}}, "at_the_top": {"bonds_to_the_slab_Å": {"C1–Si(s)": [1.86], "C1–Ta(s)": [2.06, 2.13], "C2–Si(s)": [2.1]}, "own_bonds_Å": {"C2–H3": 1.1, "C2–H4": 1.1, "C2–H5": 1.1}, "bader_charge_e": -1.63, "bader_charges_e": {"C1": -1.43, "C2": -0.38, "H3": 0.05, "H4": 0.08, "H5": 0.05}, "work_function_eV": {"clean": 4.94, "with_it": 4.66}, "d_band_centre_of_the_bonded_atoms_when_clean_eV": 0.59, "largest_move_of_a_slab_atom_Å": 0.83, "wavenumbers_cm-1": "490i 108 185 292 339 374 649 705 762 1134 1345 1384 2918 3019 3063", "structure_Å": "C1 0.00 0.00 -0.19; C2 -0.60 -0.55 1.72; H3 -0.06 -1.42 2.09; H4 -0.03 0.37 1.91; H5 -1.60 -0.41 2.17; Ta(s) -1.21 1.12 -1.55; Ta(s) 1.81 0.01 -1.17; Si(s) -1.35 -1.27 -0.10"}}, "notes_on_the_results": {"doubts": ["C* moves an atom of the slab by 0.83 Å, so it doesn't simply lie on the face as that was cut.", "The top moves an atom of the slab by 0.83 Å, so it doesn't simply lie on the face as that was cut."]}, "run_times": ["a search for a fragment's poses with the learned potential PET-MAD (92 atoms): 113 s on 16 vCPUs (AMD EPYC).", "a search for a step's saddles with the learned potential PET-MAD (92 atoms): 1,140 s on 16 vCPUs (AMD EPYC).", "rev-vdW-DF2 search for a saddle and its ends in our DFT code, with the learned potential PET-MAD choosing the steps, 2 runs (92 atoms): 608 to 680 s each on 16 vCPUs (AMD EPYC, Intel Xeon).", "rev-vdW-DF2 relaxation of a slab in our DFT code (87 atoms): 36 s on 16 vCPUs (AMD EPYC).", "rev-vdW-DF2 single point on a slab in our DFT code, with a search for lower electronic states, 3 runs (87 to 92 atoms): 24 to 1,673 s each on 16 vCPUs (AMD EPYC, Intel Xeon).", "r²SCAN+rVV10 single point on a slab in our DFT code, with a search for lower electronic states, 2 runs (87 to 92 atoms): 109 to 237 s each on 16 vCPUs (AMD EPYC).", "optB88-vdW single point on a slab in our DFT code, with a search for lower electronic states, 2 runs (87 to 92 atoms): 45 to 156 s each on 16 vCPUs (AMD EPYC, Intel Xeon).", "RPBE single point on a slab in our DFT code, with a search for lower electronic states, 2 runs (87 to 92 atoms): 39 to 93 s each on 16 vCPUs (AMD EPYC, Intel Xeon).", "searches for saddles and their ends with a learned potential, and not DFT (92 atoms): 38 s on one shared H100.", "rev-vdW-DF2 force constants of an adsorbate by finite differences in our DFT code (92 atoms): 513 s on 16 vCPUs (AMD EPYC)."]}